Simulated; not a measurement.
{"formula": "Sr3Ti2O7", "space_group": "I4/mmm", "property": "surface energy and band edges", "of": {"face": "(1 0 1)", "termination": "half a plane of Sr, with O at 0.37 Å, Sr at 0.71 Å and O at 1.17 Å beneath it as cut"}, "method": {"name": "r²SCAN on a slab, with HSE06 for the band edges that are marked so", "program": "dft", "known_error": "In our tests on ten faces, ionisation energies were on average 0.4 eV off in HSE06 and 0.8 in r²SCAN, and up to 1.1 and 1.7 too low (MgO), and seven faces' affinities 0.3 and 0.4 eV off on average, and up to 0.9 and 1.2; the surface energy is untested."}, "notes": ["The band edges are the crystal's own, and leave out the face's states in the gap.", "The cut leaves half of one plane on each side, and a face that ends in a whole plane can have very different values.", "The cut breaks 29.7 Sr–O (2.65 to 2.77 Å) and 4.9 Ti–O (1.95 Å) bonds per nm², for the two new faces together.", "The slab is bare and stoichiometric. A learned potential (PET-OMat) chose its cut and starting positions, from which r²SCAN relaxed it, with its middle held. A reconstruction may have been missed.", "The remaining notes are on the crystal's structure and ground state.", "The gap in r²SCAN is typically 20 to 30% too narrow, by our tests."], "values": {"surface_energy_J_per_m2": 1.17, "ionisation_energy_eV": 4.3, "electron_affinity_eV": 1.95, "ionisation_energy_hse06_eV": 4.98, "electron_affinity_hse06_eV": 1.54, "gap_at_face_eV": 2.17, "filled_surface_states_above_valence_top_eV": 0.17, "tensile_surface_stress_averaged_over_directions_N_per_m": 1.2, "outer_atoms_move_out_from_slab_middle_A": {"Sr": -0.27}}, "structure": {"cell": {"a": 3.903, "c": 20.343}, "sites": [["Sr", "2a", 0, 0, 0], ["Sr", "4e", 0, 0, 0.1843], ["Ti", "4e", 0, 0, 0.4024], ["O", "2b", 0, 0, 0.5], ["O", "4e", 0, 0, 0.3065], ["O", "8g", 0, 0.5, 0.0961]], "relaxed_in": "r²SCAN", "starting_structure": "a measured one from the Crystallography Open Database", "slab": {"atoms": 120, "thickness_A": 19.2, "surface_cell": {"a": 7.81, "b": 10.54, "gamma": 100.7}}}, "ground_state": {"method": "r²SCAN", "program": "dft", "energy_above_hull_meV_per_atom": 0, "magnetic_order": "none"}, "notes_on_the_results": {"notes": ["Another cut of this face gives 1.25 J/m²."]}, "run_times": {"this_property": ["The learned potential PET-OMat, first guess at the structure, which DFT may not use (12 atoms): 12 s on 4 vCPUs (Intel Xeon).", "The learned potential PET-OMat, screening and relaxations of candidate slabs, 3 runs (at most 128 atoms): from 49 s (1 face) to 6.4 min (14 faces) on 16 vCPUs, summing to 9.1 min.", "r²SCAN relaxation in a fixed cell, 8 runs (cell with vacuum): from 10 s (24 atoms, 25 k-points, 4 steps) to 29 min (120 atoms, 6 k-points, 11 steps) on 16 vCPUs, summing to 78 min.", "r²SCAN single point, 8 runs: from 8 s (12 atoms, 108 k-points) to 1.9 min (48 atoms, 8 k-points, cell with vacuum) on 4 vCPUs, summing to 5.4 min.", "r²SCAN single point, 7 runs (cell with vacuum): from 27 s (72 atoms, 6 k-points) to 3.0 min (120 atoms, 6 k-points) on 16 vCPUs (AMD EPYC), summing to 11 min.", "r²SCAN single point with band energies, 4 runs (cell with vacuum): from 27 s (36 atoms, 36 k-points, bands at 23 k-points) to 12 min (120 atoms, 6 k-points, bands at 17 k-points) on 16 vCPUs, summing to 24 min.", "r²SCAN single point with band energies, 2 runs (12 atoms, bands at 1 k-point): 5 s (49 k-points) and 6 s (64 k-points) on 4 vCPUs (AMD EPYC).", "HSE06 single point with band energies (12 atoms, 64 k-points, bands at 3 k-points): 5.5 min on 16 vCPUs (AMD EPYC).", "HSE06 single point, 2 runs (cell with vacuum): 80 s (24 atoms, 16 k-points) and 29 min (48 atoms, 9 k-points) on 16 vCPUs (AMD EPYC).", "HSE06 single point, 2 runs (72 atoms, 4 k-points, cell with vacuum): 12 to 13 min each on 32 vCPUs (AMD EPYC).", "Together these used 56 vCPU-hours.", "These runs were for 4 cuts of its faces together."]}}